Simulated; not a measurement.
{"formula": "Y3Mg3AgZn2", "space_group": "P-62m", "property": "relaxed structure and formation energy", "method": {"name": "r²SCAN", "program": "dft", "known_error": "On alloys and other crystals with few anions or none in our tests, it missed measured formation enthalpies by 0.05 eV per atom and volumes by 1.5% on average. Its competing phases and elements may have used one too. Put on one zero, their energies agreed within 0.13 meV per atom in nine of ten, but about one magnetic run in fifty ended in another state."}, "notes": ["A learned potential took the relaxation's first steps, and DFT finished it. No distortion of lower symmetry was looked for, except any that an order of spins or orbitals brings, so the crystal may be unstable against one.", "The hull is built from a list of measured and predicted phases of these elements, in the same method. Most of those were relaxed by a learned potential and then loosely by DFT, which in a few left the potential's cell as it was.", "In our tests the cohesive energies of 22 transition metals missed by 0.4 eV per atom on average, and a compound carries its elements' errors in proportion.", "The states at the Fermi level are averaged over about 0.1 eV.", "Our list of phases has no other structure of this formula, so none was compared."], "structure": {"cell": {"a": 7.586, "c": 4.143}, "sites": [["Y", "3f", 0.4145, 0, 0], ["Mg", "3g", 0.7525, 0, 0.5], ["Ag", "1a", 0, 0, 0], ["Zn", "2d", "1/3", "2/3", 0.5]], "relaxed_in": "r²SCAN", "before_relaxation": {"source": "a calculated one from the Open Quantum Materials Database", "space_group": "P-62m", "cell": {"a": 7.6, "c": 4.148}, "sites": [["Y", "3f", 0.4142, 0, 0], ["Mg", "3g", 0.751, 0, 0.5], ["Ag", "1a", 0, 0, 0], ["Zn", "2d", "1/3", "2/3", 0.5]]}}, "values": {"formation_energy_eV_per_atom": -0.312, "energy_above_hull_meV_per_atom": 0, "cohesive_energy_eV_per_atom": 2.9, "band_gap_eV": 0.0, "states_at_fermi_level_per_eV_per_atom": 0.78, "unenhanced_sommerfeld_coefficient_mJ_per_K2_per_mol_of_atoms": 1.83, "density_g_per_cm3": 4.65, "volume_Å3_per_atom": 22.94, "magnetic_order": "none", "dimensions_of_bonding": 3, "is_polar": false, "nearest_neighbours_Å": {"Mg–Ag": 2.8, "Mg–Zn": 2.91, "Y–Zn": 3.08}, "neighbours": {"Y": "4 Zn at 3.08 Å, 1 Ag at 3.14 Å and 6 Mg (2 at 3.30 and 4 at 3.44 Å)", "Mg": "2 Ag at 2.80 Å, 2 Zn at 2.91 Å, 2 Mg at 3.25 Å and 6 Y (2 at 3.30 and 4 at 3.44 Å)", "Ag": "6 Mg at 2.80 Å and 3 Y at 3.14 Å", "Zn": "3 Mg at 2.91 Å and 6 Y at 3.08 Å"}, "shortest_distances_of_other_pairs_Å": {"Y–Y": 3.96}, "lowest_mixture_of_other_formulas": [{"formula": "YMgZn", "space_group": "P-62m", "share_of_atoms": 0.667, "formation_energy_eV_per_atom": -0.317, "structure_is_from": "the Materials Project"}, {"formula": "YMgAg", "space_group": "P-62m", "share_of_atoms": 0.333, "formation_energy_eV_per_atom": -0.284, "structure_is_from": "the Materials Project"}], "energy_above_that_mixture_meV_per_atom": -6}, "notes_on_the_results": {"notes": ["The formation energy is relative to hcp Y (ferromagnetic in r²SCAN, unlike the real metal; the moments lower it by about 40 meV per atom), hcp Mg, fcc Ag and hcp Zn.", "The relaxed crystal is itself among the listed phases, one from OQMD.", "No lower state came from starting with parallel or opposed spins."]}, "run_times": {"relaxation_and_ground_state": ["The learned potential PET-MAD, first guess at the structure, which DFT may not use (9 atoms): 15 s on 4 vCPUs (Intel Xeon).", "r²SCAN single point, 10 runs (9 atoms): from 11 s (225 k-points, light settings) to 35 s (225 k-points, spin-polarised, light settings) on 4 vCPUs (AMD EPYC), summing to 3.3 min.", "r²SCAN single point, 4 runs (18 atoms, spin-polarised, light settings): from 17 s (5×5×5 k-mesh) to 46 s (180 k-points) on 16 vCPUs (AMD EPYC), summing to 2.2 min.", "r²SCAN relaxation (9 atoms, 225 k-points, 5 steps): 26 s on 4 vCPUs (AMD EPYC).", "r²SCAN relaxation (9 atoms, 588 k-points, 5 steps): 16 s on 16 vCPUs (AMD EPYC).", "r²SCAN single point with band energies (9 atoms, 270 k-points, bands at 120 k-points): 13 s on 16 vCPUs (AMD EPYC).", "Together these used 60 vCPU-minutes."]}}